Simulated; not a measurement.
{"formula": "BaAg2GeSe2S2", "space_group": "C2", "property": "infrared spectrum", "method": {"name": "r²SCAN+rVV10, from the harmonic vibrations at Γ and the Born charges, with the response to a field in r²SCAN", "program": "dft", "known_error": "In our tests of r²SCAN on 200 measured infrared and Raman lines of 41 crystals, half of the frequencies were within 1.6% and nine in ten within 7%, soft ones worst, but no intensity was compared with a measurement."}, "notes": ["By symmetry, the optical modes are 10A + 11B, seen in both Raman and infrared spectra.", "Only a few kinds of bond are examined in naming a mode's motion, so it may also stretch others.", "The lines are at their harmonic, transverse frequencies. Stability away from Γ wasn't calculated. Intensities are areas, averaged over directions and for a mole of the formula as it's written. A relative one has the largest as 100. Brackets give the direction of the field that is absorbed. Only the main shares of the kinetic energy are given.", "The remaining notes are on the crystal's structure and ground state.", "r²SCAN+rVV10 puts Cu's and Ag's filled d levels too high, so such a compound's gap is typically 0.6 to 1.1 eV too narrow, and can close."], "values": {"infrared_active_lines": 21, "strongest_line_cm-1": 379, "its_intensity_km_per_mol": 353, "total_intensity_km_per_mol": 1602, "highest_polar_longitudinal_frequency_cm-1": 398, "lines": [{"frequency_cm-1": 39, "symmetry": "B (⊥ b)", "relative_intensity": 0, "raman_active": true, "kinetic_energy": "Ag 37%, Ba 37%, Se 22%"}, {"frequency_cm-1": 47, "symmetry": "A (∥ b)", "relative_intensity": 1, "raman_active": true, "kinetic_energy": "Ag 81%"}, {"frequency_cm-1": 50, "symmetry": "A (∥ b)", "relative_intensity": 0, "raman_active": true, "kinetic_energy": "Ag 65%, Ba 18%"}, {"frequency_cm-1": 51, "symmetry": "B (⊥ b)", "relative_intensity": 1, "raman_active": true, "kinetic_energy": "Ag 58%, Ba 28%"}, {"frequency_cm-1": 57, "symmetry": "B (⊥ b)", "relative_intensity": 4, "raman_active": true, "kinetic_energy": "Ag 77%"}, {"frequency_cm-1": 72, "symmetry": "A (∥ b)", "relative_intensity": 26, "raman_active": true, "kinetic_energy": "Ag 50%, Se 24%, Ba 15%"}, {"frequency_cm-1": 94, "symmetry": "A (∥ b)", "relative_intensity": 3, "raman_active": true, "kinetic_energy": "Ag 34%, Ge 24%, Se 23%"}, {"frequency_cm-1": 99, "symmetry": "B (⊥ b)", "relative_intensity": 18, "raman_active": true, "kinetic_energy": "Ba 42%, Se 26%, Ge 19%"}, {"frequency_cm-1": 124, "symmetry": "A (∥ b)", "relative_intensity": 12, "raman_active": true, "kinetic_energy": "Se 76%, Ba 22%"}, {"frequency_cm-1": 124, "symmetry": "B (⊥ b)", "relative_intensity": 22, "raman_active": true, "kinetic_energy": "Ba 39%, Se 39%"}, {"frequency_cm-1": 144, "symmetry": "B (⊥ b)", "relative_intensity": 8, "raman_active": true, "kinetic_energy": "Se 33%, Ge 32%, S 27%"}, {"frequency_cm-1": 156, "symmetry": "A (∥ b)", "relative_intensity": 2, "raman_active": true, "kinetic_energy": "S 55%, Se 32%"}, {"frequency_cm-1": 159, "symmetry": "B (⊥ b)", "relative_intensity": 5, "raman_active": true, "kinetic_energy": "Se 51%, Ag 32%"}, {"frequency_cm-1": 173, "symmetry": "A (∥ b)", "relative_intensity": 7, "raman_active": true, "kinetic_energy": "S 49%, Se 39%"}, {"frequency_cm-1": 185, "symmetry": "B (⊥ b)", "relative_intensity": 46, "raman_active": true, "kinetic_energy": "S 55%, Se 21%, Ge 17%"}, {"frequency_cm-1": 247, "symmetry": "A (∥ b)", "relative_intensity": 0, "raman_active": true, "kinetic_energy": "Se 59%, S 23%, Ge 16%", "motion": "stretches Ge–Se"}, {"frequency_cm-1": 247, "symmetry": "B (⊥ b)", "relative_intensity": 44, "raman_active": true, "kinetic_energy": "S 83%"}, {"frequency_cm-1": 254, "symmetry": "A (∥ b)", "relative_intensity": 41, "raman_active": true, "kinetic_energy": "S 68%"}, {"frequency_cm-1": 274, "symmetry": "B (⊥ b)", "relative_intensity": 50, "raman_active": true, "kinetic_energy": "Ge 57%, Se 43%", "motion": "stretches Ge–Se"}, {"frequency_cm-1": 369, "symmetry": "A (∥ b)", "relative_intensity": 63, "raman_active": true, "kinetic_energy": "S 77%, Ge 22%", "motion": "stretches Ge–S"}, {"frequency_cm-1": 379, "symmetry": "B (⊥ b)", "relative_intensity": 100, "raman_active": true, "kinetic_energy": "S 70%, Ge 30%", "motion": "stretches Ge–S"}]}, "structure": {"cell": {"a": 10.651, "b": 7.109, "c": 6.9, "beta": 130.51}, "sites": [["Ag", "4c", 0.1905, 0, 0.1749], ["Ba", "2a", 0, 0.4958, 0], ["Ge", "2b", 0, 0.0167, 0.5], ["Se", "4c", 0.1592, 0.8143, 0.4641], ["S", "4c", 0.16, 0.1948, 0.8474]], "relaxed_in": "r²SCAN+rVV10", "starting_structure": "a calculated one from the Open Quantum Materials Database"}, "ground_state": {"method": "r²SCAN+rVV10", "program": "dft", "energy_above_hull_meV_per_atom": 4, "magnetic_order": "none"}, "notes_on_the_results": {"notes": ["The Born charges, as means over directions and each element's atoms, are 1.07 for Ag, 2.81 for Ba, 2.78 for Ge, −1.85 for Se and −2.01 for S. A line's dipole needn't follow from the mean Born charges, since their principal values run from 0.63 to 1.42 for Ag, from −2.32 to −1.47 for Se and from −2.72 to −1.42 for S."]}, "run_times": {"this_property": ["r²SCAN+rVV10 finite-difference Γ-point phonons with their ground state (8 atoms, 192 k-points): 2.6 min on 16 vCPUs (AMD EPYC).", "r²SCAN DFPT permittivity and Born charges with their ground state (8 atoms, 192 k-points, further k-points of its own for the field's response): 59 s on 16 vCPUs (AMD EPYC).", "Together these used 58 vCPU-minutes."]}}